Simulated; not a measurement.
{"formula": "FeO", "space_group": "P2_1/m", "property": "sound speeds, the Debye temperature, and rough estimates of the thermal conductivity", "method": {"name": "Christoffel's equation for sound, starting from the crystal as relaxed in optB86b-vdW", "program": "VASP 6.6.1", "in_general": "The elastic constants, from strained cells in the ground state's own method, give the speeds and the Debye temperature. Cahill's model gives the conductivity of a glass, and Slack's formula a rough one for the crystal, with no scattering calculated and the anharmonicity guessed from Poisson's ratio. In our test on 51 measured crystals, with r²SCAN's elastic constants, Slack's was typically off by a factor of 2.6, either way. The ground state's own program gives the stresses. Our own scripts fit the elastic constants to them, and apply the published formulas.", "caveats": ["The ground state's runs didn't search the filling of the open d or f shell, so a state of lower energy, perhaps with a gap, may have been missed.", "Real wüstite lacks some of its Fe. This is ideal FeO, starting from the slightly rhombohedral cell that was measured at 10 K."]}, "values": {"longitudinal_sound_speed_of_a_polycrystal_in_km/s": null, "shear_sound_speed_of_a_polycrystal_in_km/s": null, "Debye_mean_of_the_sound_speeds_in_km/s": null, "highest_sound_speed_in_any_direction_in_km/s": null, "lowest_sound_speed_in_any_direction_in_km/s": null, "acoustic_impedance_of_a_polycrystal_in_MRayl": null, "Debye_temperature_from_the_elastic_constants_in_K": null, "least_lattice_thermal_conductivity_at_300_K_by_Cahill's_model_in_W/(m_K)": null, "lattice_thermal_conductivity_at_300_K_by_Slack's_formula_in_W/(m_K)": null}, "structure": {"cell": {"a": 3.011, "b": 2.919, "c": 4.352, "beta": 96.33}, "sites": [["Fe", "2e", 0.2001, 0.25, 0.2149], ["O", "2e", 0.2845, 0.25, 0.7246]], "relaxed_in": "optB86b-vdW", "starting_structure": "a measured one from the Crystallography Open Database"}, "notes_on_the_results": {"notes": ["Sound, from the elastic constants by VASP's optB86b-vdW: not settled, since a strained cell's calculation failed."]}, "run_times": {"this_calculation": ["The learned potential PET-OMat, finite-difference Hessian to precondition DFT's relaxation, 5 runs (8 atoms): 9 to 10 s each on 4 vCPUs (AMD EPYC), summing to 48 s.", "VASP, optB86b-vdW relaxation in a fixed cell for the elastic constants, 4 runs (8 atoms, 4,048 k-points, spin-polarised, 3 steps): 1.9 to 3.5 h each on 16 vCPUs, summing to 9.4 h.", "VASP, optB86b-vdW relaxation in a fixed cell for the elastic constants, unfinished (8 atoms, 4,048 k-points, spin-polarised): 8.3 h on 16 vCPUs (AMD EPYC).", "Together these used 284 vCPU-hours."]}}